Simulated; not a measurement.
{"formula": "BaIrSbO6", "space_group": "P312", "property": "orbital make-up of the electronic states", "method": {"name": "r²SCAN, with Löwdin's projections of the states", "program": "our DFT code", "known_error": "In our tests on 61 crystals, our DFT code and VASP agreed within 0.05 eV on a centre and 1 point on a share nine times in ten, but another choice of orbitals often changes a share by 10 to 60% of itself, and typically moves a centre by 0.1 eV, or by 0.3 for an early metal's d and 0.7 for a metal's p."}, "notes": ["Our DFT code projects the states on free atoms' orbitals, made orthogonal by Löwdin's method, and our own script averages over energy, so counts and shares are approximate.", "A shell's centre is the mean energy of the middle 80% of its filled states, over all its element's atoms, and its marks are the means around their 10% and 90% points. Its count includes its share of the bonds, so a formally empty shell has one too.", "What a shell has below the lowest energy that is counted, as in the 2s bands of N, O and F, is left out, so its count can be short.", "Energies are from the valence-band top, and states are counted down to −12 eV, or −17 for Ba 5p and Sb 5s. A shell may have gaps between its marks, so its centre is a mean and needn't be a level. Weight in a distant band can pull a mark far out, and the centre too.", "The shares of the highest filled and the lowest empty state are means over any states that are degenerate with them. Those within 0.3 eV can differ, since a flatter band nearby can outweigh that state.", "The rest of the states lies in shells that aren't named, such as most elements' outer s, or in no orbital, as between the atoms. Most metals' empty p shells aren't projected on, so their neighbours' counts and shares take in part of that weight.", "The empty d shell of Ba is projected on for the shares, and not for the counts.", "The d shell of Ba is wide enough to take in part of the neighbours' states, so its weight in the filled states can be too high.", "These states are calculated without spin–orbit coupling, which would split Ba 5p, Ir 5d and Sb 5p, and could mix or swap the make-up of the band edges.", "The remaining notes are on the crystal's structure and ground state.", "The ground state's two gaps alone don't show whether spin–orbit coupling has inverted the bands.", "With spin–orbit coupling a gap in r²SCAN is usually too narrow, unless the bands are inverted, so it needn't be nearer the real one than the gap without.", "The magnetic orders were compared without spin–orbit coupling, which is strong on Ir, and can change which is lowest.", "r²SCAN can choose the wrong magnetic order, or give one to a crystal that really has none."], "caution": "The crystal's structure or ground state is in some doubt; see the notes after the results.", "values": {"filled_shells": {"Ba 5p": {"electrons_per_atom": 5.9, "centre_eV": -11.51, "lower_mark_eV": -11.6, "upper_mark_eV": -10.5}, "Ir 5d": {"electrons_per_atom": 6.3, "centre_eV": -4.39, "lower_mark_eV": -7.0, "upper_mark_eV": -0.5}, "Sb 5s": {"electrons_per_atom": 0.7, "centre_eV": -8.63, "lower_mark_eV": -9.4, "upper_mark_eV": -3.8}, "Sb 5p": {"electrons_per_atom": 1.0, "centre_eV": -5.71, "lower_mark_eV": -7.1, "upper_mark_eV": -2.9}, "O 2p": {"electrons_per_atom": 5.0, "centre_eV": -3.77, "lower_mark_eV": -6.9, "upper_mark_eV": -1.7}}, "shares_within_0.3_eV_of_the_valence_band_top_percent": {"Ir 5d": 52, "O 2p": 42, "Sb 5s": 1, "Sb 5p": 1, "Ba 5d": 1, "the rest": 2}, "shares_within_0.3_eV_of_the_conduction_band_bottom_percent": {"Ir 5d": 54, "O 2p": 40, "Ba 5d": 1, "Sb 5p": 1, "Sb 5s": 1, "the rest": 2}, "shares_of_the_highest_filled_state_percent": {"Ir 5d": 53, "O 2p": 44, "Sb 5p": 1, "Ba 5d": 1, "the rest": 1}, "shares_of_the_lowest_empty_state_percent": {"Ir 5d": 57, "O 2p": 37, "Sb 5p": 2, "Ba 5d": 2, "the rest": 2}}, "structure": {"cell": {"a": 5.304, "c": 5.761}, "sites": [["Ba", "1a", 0, 0, 0], ["Ir", "1d", "1/3", "2/3", 0.5], ["Sb", "1f", "2/3", "1/3", 0.5], ["O", "6l", 0.0047, 0.3886, 0.3073]], "relaxed_in": "r²SCAN", "starting_structure": "a calculated one from the Alexandria database"}, "ground_state": {"method": "r²SCAN", "program": "our DFT code", "energy_above_hull_meV_per_atom": 39, "magnetic_order": "antiferromagnetic"}, "notes_on_the_results": {"notes": ["The highest energy at which Ba 5p holds most of the states is −11.35 eV, and the next band begins 1.85 eV above that.", "The remaining notes are on the crystal's structure and ground state.", "Without a U, the gap in r²SCAN of a compound with moments on an open d shell can be several times too narrow.", "By the formula's charges, its Ir has four 5d electrons, and in an octahedron spin–orbit coupling usually leaves such an ion with no moment (J = 0). So the real crystal may well have no moments on Ir, and no order of them. In our tests K₂OsBr₆ and Ba₂YIrO₆ kept their moments even with the coupling, though both are really non-magnetic (Warzanowski et al., doi:10.1103/PhysRevB.108.125120, 2023; and Hammerath et al., arXiv:1707.06027, 2017)."]}, "run_times": {"this_property": ["Our DFT code, r²SCAN single point with density of states, 2 runs (18 atoms, 147 k-points, 720-point k-mesh for the density of states, spin-polarised): 36 to 38 s each on 16 vCPUs (AMD EPYC).", "Of these, the runs added for the analysis of the shells (methods run: r²SCAN) used 10 vCPU-minutes.", "Of these, the runs added for the analysis of the band edges (methods run: r²SCAN) used 9.6 vCPU-minutes.", "A calculation may also rest on runs that weren't added for it."]}}